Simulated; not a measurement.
{"formula": "SrCl2", "space_group": "Fm-3m", "property": "the elastic constants, and the bulk, shear and Young's moduli, in a hybrid", "method": {"name": "small strains in a hybrid, starting from the crystal as relaxed in B3LYP", "program": "dft", "run_in": "B3LYP", "as_run": ["The DFT code strained the relaxed crystal in B3LYP. Its stresses are corrected for a coarse k-mesh by runs of r²SCAN."], "in_general": "The crystal is strained slightly along each independent direction, in the hybrid that relaxed it and its own magnetic order. Each cell's atoms are relaxed on a coarse k-mesh, and r²SCAN's change of stress on a fine one corrects for that, except in a magnetic or correlated insulator, or where a strain nearly closes r²SCAN's gap. The moduli are Hill's means at 0 K. The DFT code relaxes the crystal and each strained cell's atoms, and gives the stresses. Our own scripts combine them and fit the constants."}, "notes": ["The DFT code strained the relaxed crystal in B3LYP. Its stresses are corrected for a coarse k-mesh by runs of r²SCAN."], "values": {"bulk_modulus_in_GPa": 34, "shear_modulus_in_GPa": 13, "Young's_modulus_in_GPa": 35}, "structure": {"cell": {"a": 7.091}, "sites": [["Sr", "4a", 0, 0, 0], ["Cl", "8c", 0.25, 0.25, 0.25]], "relaxed_in": "B3LYP", "starting_structure": "a measured one from the Crystallography Open Database"}, "notes_on_the_results": {"notes": ["Elastic constants in GPa (atoms relaxed under strains of about 1%): C₁₁ = 67.6, C₁₂ = 16.7, C₄₄ = 8.4.", "A polycrystal, by Hill's mean: bulk modulus 33.6 GPa, shear modulus 13.3 GPa, Young's modulus 35.4 GPa, Poisson's ratio 0.32.", "Held at the hybrid's lattice and not its own, and with its atoms relaxed, r²SCAN gives a bulk modulus of 31.0 GPa and a shear modulus of 13.6 GPa."]}, "run_times": {"this_calculation": ["r²SCAN relaxation in a fixed cell for the elastic constants, 3 runs (3 atoms, 6×6×6 k-mesh): from 2 s (1 step) to 5 s (3 steps) on 4 vCPUs (AMD EPYC), summing to 11 s.", "B3LYP relaxation in a fixed cell for the elastic constants, 2 runs (3 atoms, 3×3×3 k-mesh, 1 step): 3 s each on 16 vCPUs (Intel Xeon).", "r²SCAN single point for the elastic constants, 4 runs (3 atoms): from 1 s (3×3×3 k-mesh) to 2 s (6×6×6 k-mesh) on 4 vCPUs (AMD EPYC), summing to 6 s.", "Together these used 2.7 vCPU-minutes."]}}